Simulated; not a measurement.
{"formula": "As2Se3", "space_group": "P2_1/c", "property": "a dopant's or impurity's charge states, levels and formation energy", "of": {"defect": "P on As's site", "site": ["As", "4e", 0.3747, 0.1973, 0.7645]}, "series": ["Guests on As's site in As2Se3 (P2_1/c)", "P on As's site in different crystals"], "results": {"r²SCAN+rVV10": {"method": {"name": "r²SCAN+rVV10 supercell at one k-point, searched from several starting structures in PBEsol, corrected for its size, and set against HSE06's band edges, with the energies of the states that are stable or nearly so from a larger supercell of 120 atoms at four k-points", "program": "VASP 6.6.1 for the supercells and the alignment of the band edges, and our DFT code for the host's permittivities, gap in HSE06 and competing phases, with our own scripts for the search, the relaxations and the size correction", "known_error": "As it's run here, against 16 measured levels of s and p elements on a site (12 in Si or Ge), this method was 0.09 eV off on average, or 7% of the gap (34% at worst), where guessing mid-gap is 31% off. That passed our mark. It gave no value for 2 more. The tests of the method as it's run here weren't blind: the calculation, and our rules for which values count, were refined after results on those cases had been seen, though nothing was fitted to them. Formation energies were checked only for 8 interstitial 3d metals in Si, and were 0.43 eV (16%) from measured ones on average, and mostly too low.", "formation_energies": "They are VASP's, all lowered by 0.01 eV, which is our DFT code's difference from it on single points at a charge of 0, each with its own elements. That is because VASP's PAW files here are lighter."}, "values": {"host_band_gap_in_HSE06_eV": 2.0, "stable_charges": [0], "transition_levels": [], "formation_energy_with_fermi_level_at_valence_band_top_eV": {"0": 0.01, "-2": 4.41}, "formation_energy_with_fermi_level_in_mid_gap_eV": 0.01, "growth_for_these_energies": {"favours_the_defect": "most", "chemical_potentials_from_elements_at_0_K_eV": {"P": -0.14, "As": -0.32}, "in_equilibrium_with": ["solid P₂Se₃ (structure by analogy)"]}}, "bader_charges": {"method": "Bader's partition of r²SCAN+rVV10's density in our DFT code, on VASP's structures and spins, in units of e. They are usually much smaller than formal charges.", "by_the_cell's_charge": {"0": {"guest": 0.38, "atom_that_it_replaces": 0.55, "nearest_neighbours": [{"element": "Se", "count": 3, "mean_charge": -0.31, "in_the_perfect_crystal": -0.36}]}}}, "second_code": {"method": "Our DFT code repeated the stable states in r²SCAN+rVV10 as single points on VASP's structures and spins, with its own PAW files and its own energies of the elements. It then searched each for a lower electronic state, with the spin free and the atoms held. The structures, the band edges, any change in a larger supercell and any hydrogen-like estimate are taken from the first calculation, so those aren't checked.", "formation_energy_from_the_elements_in_mid_gap": {"VASP_eV": 0.18, "dft_eV": 0.18, "difference_as_percent": -3.8}, "search_by_charge": {"0": "It found no state more than 0.05 eV lower."}}}, "HSE06": {"method": {"name": "HSE06 supercell at one k-point, with the atoms relaxed from where r²SCAN+rVV10 left them after a search in PBEsol, and corrected for its size, with r²SCAN+rVV10's changes of energy in a larger supercell of 120 atoms at four k-points", "program": "Our DFT code, after the semilocal runs in VASP 6.6.1, with our own scripts for the search, the relaxations and the size correction", "known_error": "As it's run here, against 18 measured levels of s and p elements on a site (13 in Si or Ge), this method was 0.08 eV off on average, or 9% of the gap (36% at worst), and mostly too high, where guessing mid-gap is 32% off. That passed our mark. The tests of the method as it's run here weren't blind: the calculation, and our rules for which values count, were refined after results on those cases had been seen, though nothing was fitted to them."}, "values": {"host_band_gap_eV": 2.04, "stable_charges": [0], "transition_levels": []}}, "DD-RSH-CAM": {"method": {"name": "DD-RSH-CAM supercell at one k-point, with the atoms relaxed from where r²SCAN+rVV10 left them after a search in PBEsol, and corrected for its size, with r²SCAN+rVV10's changes of energy in a larger supercell of 120 atoms at four k-points", "program": "Our DFT code, after the semilocal runs in VASP 6.6.1, with our own scripts for the search, the relaxations and the size correction", "known_error": "As it's run here, against 16 measured levels of s and p elements on a site (13 in Si or Ge), this method was 0.10 eV off on average, or 10% of the gap (42% at worst), and mostly too high, where guessing mid-gap is 31% off. That passed our mark. It gave no value for 2 more. The tests of the method as it's run here weren't blind: the calculation, and our rules for which values count, were refined after results on those cases had been seen, though nothing was fitted to them."}, "values": {"host_band_gap_eV": 2.16, "stable_charges": [0], "transition_levels": []}}}, "agreement": "The functionals r²SCAN+rVV10, HSE06 and DD-RSH-CAM agree that this defect stays neutral, with no donor or acceptor level. These results aren't independent: the hybrids start from r²SCAN+rVV10's structures and spins, or from each other's, and try no other charge, and r²SCAN+rVV10 takes HSE06's band edges.", "formation_energy_from_the_elements_in_mid_gap": {"about": "The guest comes from its element at 0 K, and any atom that it replaces returns to its own, so no compound limits their chemical potentials. The Fermi level is in the middle of HSE06's gap, and each method has its own lowest charge there. The elements have r²SCAN's structures and magnetic orders in each method, but for weak moments and moves worth under 0.05 eV, and any change that r²SCAN found in a larger supercell is added in each. Unless it's noted otherwise, the r²SCAN and rev-vdW-DF2 values are VASP's, shifted by our DFT code's difference from it on single points in r²SCAN. The HSE06 value comes from the same code and supercells as its levels, with no dispersion forces. The rev-vdW-DF2 value comes from single points in VASP on r²SCAN's structures and spins, at each charge within 0.5 eV of the lowest in r²SCAN. HSE06's and rev-vdW-DF2's formation energies haven't been checked against measurements.", "r²SCAN+rVV10": {"program": "VASP, shifted towards our DFT code", "charge": 0, "energy_eV": 0.18}, "HSE06": {"program": "our DFT code", "charge": 0, "energy_eV": 0.15, "by_charge_with_fermi_level_at_valence_band_top_eV": {"0": 0.15}}, "rev-vdW-DF2": {"program": "VASP, shifted towards our DFT code", "charge": 0, "energy_eV": 0.21}, "agreement": {"on_the_sign": "they agree", "spread_eV": 0.06, "spread_as_percent_of_the_mean_size": 33}}, "explaining_quantities": {"about": "These are for the first supercell, and the charges that came out stable, except those whose energy is only an estimate. Each functional relaxes from the last one's structure, and stops once it's predicted to gain under 8 meV more (16 in r²SCAN, after its first step), so distances may be a few hundredths of an Å off its own minimum, or still the last one's. One k-point can split bonds that should be equal, by as much as 6% for a soft centre in a narrow gap, and so a splitting of that size doesn't show a real distortion. A guest's move off its site may be false too. Orbitals are Kohn–Sham ones at the supercell's one k-point, which misses the band edges, and count from that functional's own valence-band top with no correction for the cell's charge, so they aren't transition levels. The nearest atoms needn't all be bonded.", "host_band_edges_on_r²SCAN+rVV10's_structure_with_the_mean_potentials_aligned": {"r²SCAN+rVV10": {"valence_band_top_eV": 0.0, "conduction_band_bottom_eV": 1.48}, "HSE06": {"valence_band_top_eV": -0.25, "conduction_band_bottom_eV": 1.75}}, "host_static_permittivity_in_r²SCAN_principal_values": [7.4, 12.0, 14.9], "r²SCAN+rVV10": {"moments_and_shares": "within VASP's atomic spheres", "nearest_atoms_of_the_replaced_atom_Å": {"Se": [2.41, 2.42, 2.44]}, "by_charge": {"0": {"no_atom_moved_in_this_functional": true, "nearest_atoms_Å": {"Se": [2.29, 2.29, 2.31]}, "guest_off_its_site_Å": 0.12, "largest_move_of_a_host_atom_Å": 0.1, "the_cell's_moment_μB": 0, "highest_filled_orbital": {"eV": -0.15, "percent_on_the_guest": 2}, "lowest_empty_orbital": {"eV": 1.59, "percent_on_the_guest": 1}}}}, "HSE06": {"moments_and_shares": "Hirshfeld's and Voronoi's, in our DFT code", "nearest_atoms_of_the_replaced_atom_Å": {"Se": [2.4, 2.41, 2.43]}, "by_charge": {"0": {"nearest_atoms_Å": {"Se": [2.28, 2.28, 2.3]}, "guest_off_its_site_Å": 0.12, "largest_move_of_a_host_atom_Å": 0.09, "the_cell's_moment_μB": 0, "highest_filled_orbital": {"eV": -0.18, "percent_on_the_guest": 2}, "lowest_empty_orbital": {"eV": 2.17, "percent_on_the_guest": 1}}}}, "DD-RSH-CAM": {"moments_and_shares": "Hirshfeld's and Voronoi's, in our DFT code", "nearest_atoms_of_the_replaced_atom_Å": {"Se": [2.4, 2.41, 2.43]}, "by_charge": {"0": {"nearest_atoms_Å": {"Se": [2.28, 2.28, 2.3]}, "guest_off_its_site_Å": 0.12, "largest_move_of_a_host_atom_Å": 0.09, "the_cell's_moment_μB": 0, "highest_filled_orbital": {"eV": -0.18, "percent_on_the_guest": 2}, "lowest_empty_orbital": {"eV": 2.31, "percent_on_the_guest": 1}}}}}, "structure": {"host": {"relaxed_in": "r²SCAN+rVV10", "relaxed_by": "our DFT code", "cell": {"a": 4.322, "b": 9.996, "c": 12.807, "beta": 109.2}, "sites": [["As", "4e", 0.108, 0.1757, 0.4892], ["As", "4e", 0.3747, 0.1973, 0.7645], ["Se", "4e", 0.1281, 0.6193, 0.5974], ["Se", "4e", 0.3178, 0.0911, 0.3468], ["Se", "4e", 0.4401, 0.702, 0.3782]], "starting_structure": "a measured one from the Crystallography Open Database"}, "defect_in_r²SCAN+rVV10": {"supercell_vectors_Å": [[0.0, 9.996, 0.0], [0.104, 0.0, 12.094], [12.967, 0.0, 0.006]], "the_16_nearest_atoms_from_the_guest_by_charge_Å": {"0": [["Se", 1.42, -0.8, 1.6], ["Se", -0.63, 1.99, 0.94], ["Se", 1.3, 0.92, -1.68], ["As", -0.11, -0.3, -3.31], ["Se", -2.83, -0.87, 1.65], ["Se", -2.99, 0.93, -1.75], ["As", -2.17, 1.18, 2.68], ["As", 2.14, 1.21, 2.71], ["Se", 1.71, -2.96, -1.36], ["Se", -2.61, -2.96, -1.36], ["As", 4.26, -0.08, -0.01], ["Se", 3.66, 2.03, 0.99], ["Se", -0.29, -4.08, 1.36], ["Se", -0.77, -0.02, 4.3], ["As", -4.39, -0.09, -0.02], ["Se", -0.44, 4.15, -2.04]]}}}, "notes": {"on all the methods": ["Charges from +2 to −2 were calculated, in a supercell of 60 atoms whose images lie 10.0 Å apart. There, at one mean-value k-point, away from Γ, VASP relaxed 61 defect structures with PBEsol, and then, with r²SCAN+rVV10, the best at each charge that the defect held. A relaxation stops, often at its first step in the second functional, once it is predicted to gain under 4 meV more in the first or 8 meV in the second (16 after its first step), and that gain is counted. One that runs out of steps may have up to 50 meV left. The size correction (after Kumagai and Oba) uses a static permittivity of 7.4 to 14.9 by axis. Of the structures in PBEsol, 24 began from random distortions on the reported site, at charges of 0 and −2, and one of these came to no usable end. Where PBEsol left other forms near the best there, the lowest few were relaxed in r²SCAN+rVV10 too. That stage found no clearly lower state that is counted. Each of two sites of As had its own search through the charges. The numbers here are for the site As2, on which the defect costs least in r²SCAN+rVV10, to within 0.1 eV, in mid-gap.", "The levels on the other site are only for information, and are from r²SCAN+rVV10's energies in the first supercell, counted from HSE06's valence-band top. On As1 it costs 0.01 eV more in mid-gap, and has no level in the gap.", "An electron that might trap itself beside it wasn't sought.", "Only the nearest neighbours are listed, so longer bonds may be left out.", "An element's sites are numbered in the order in which the structure lists them.", "Every value leaves out spin–orbit coupling, which in r²SCAN+rVV10 hardly changes the host's gap.", "The host was relaxed with its symmetry kept. On a coarser k-mesh that both codes took, VASP's gap with the supercell's PAW files differs from our DFT code's in HSE06 by −0.006 eV (−0.3%), and in DD-RSH-CAM by +0.011 eV (+0.5%).", "DD-RSH-CAM's share of exact exchange comes from the electronic permittivity in r²SCAN, and wasn't made self-consistent. Fitted to the screening in the random-phase approximation on r²SCAN's bands, its inverse range is 1.20 Å⁻¹.", "The search can still miss a lower structure. In 91 settled defects of a random sample, twelve further random starting structures at each charge that they held lowered the least energy at some Fermi level by over 0.1 eV in 11, in r²SCAN's first supercell. The median of those falls was 0.4 eV (17% of the gap), and the largest 1.9 eV. Counting unstable charges too, 27 of 424 states fell by over 0.1 eV. This record's values include no such further random structures.", "To scale any error here, 0.1 eV is 5% of this crystal's gap in HSE06. The tests and other runs of ours that the methods' notes cite mostly used earlier builds of the programs."], "on r²SCAN+rVV10": ["Aligned by the mean electrostatic potential, HSE06's valence-band top lies 0.25 eV below r²SCAN+rVV10's, and its conduction-band bottom 0.26 eV above r²SCAN+rVV10's, whose gap is 1.48 eV with the supercell's settings. Unless it is said below, a deep level stays put while those edges move, so its depth changes by that edge's shift.", "With r²SCAN+rVV10, VASP also relaxed the states that are stable or nearly so in a larger supercell, of 120 atoms whose images lie 15.7 Å apart, and corrected them likewise. That changed their energies by 0.00 eV at 0 and +0.18 eV at −2. In that cell they and the perfect crystal were last relaxed with four k-points in place of one, which by itself changed their energies by up to 0.01 eV, except that a state with a trapped or a widely spread carrier kept one, and takes that change from a state without it. The results include those changes, while the structures are the first cell's. Any other charge takes the change of the nearest one that was repeated. Counting from the valence-band top, the first cell alone gave no level in the gap.", "The defect is neutral at every Fermi level, with no level in the gap. No negative state was found to be stable in the gap (though the crossing (0/−2) lies only 0.21 eV inside the conduction band).", "At a charge of 0, it has 3 Se at 2.30 Å, where As had 3 Se at 2.41 to 2.44 Å.", "At a charge of −2 it or the atoms near it can rearrange, but the best such structure that was found misses being stable by 0.41 eV where it comes nearest: it has 3 Se at 2.27 to 2.30 Å, where As had 3 Se at 2.41 to 2.44 Å, and lies 0.3 Å off the site.", "The chemical potentials rest on energies at 0 K in r²SCAN+rVV10, by our DFT code, of the elements, the host and any competing phases, each relaxed within its symmetry and searched for lower magnetic states in small cells. Those phases were picked from lists of known and predicted crystals by earlier calculations and learned potentials' estimates, so one may have been missed. Unmeasured cells that seem to be only the host with a little of the guest weren't counted.", "The formation energy depends only on the difference between the two chemical potentials, and other pairs may give the same.", "The potentials depend on a compound of which our lists have no measured structure. If it isn't really so stable, the defect would usually cost less."], "on HSE06": ["Our DFT code then relaxed the perfect cell and two of the defect's structures in HSE06, on the same lattice but without dispersion forces. The perfect cell's atoms moved by up to 0.03 Å, which gained 0.11 eV, and the defect's structures were given the same moves beforehand. The valence-band top and the gap of 2.04 eV are HSE06's by our DFT code for the crystal's own cell, whose atoms were relaxed likewise, but on a k-mesh and with its symmetry kept. That widened the gap by 0.04 eV.", "At each structure's end our DFT code searched for a lower electronic state, with the net spin free. The atoms were held in that search, so it can miss a state that is lower only once they have moved. For the states that count it found none more than 0.03 eV lower.", "With r²SCAN+rVV10, VASP also relaxed the states that are stable or nearly so in a larger supercell, of 120 atoms whose images lie 15.7 Å apart, and corrected them likewise. That changed their energies by 0.00 eV at 0 and +0.18 eV at −2. In that cell they and the perfect crystal were last relaxed with four k-points in place of one, which by itself changed their energies by up to 0.01 eV, except that a state with a trapped or a widely spread carrier kept one, and takes that change from a state without it. HSE06 wasn't run in that cell, and its energies at those charges are given the same changes. Any other charge takes the change of the nearest one that was repeated.", "The defect is neutral at every Fermi level, with no level found in the gap. No positive state was found to be stable in the gap. No negative state was found to be stable in the gap (though the crossing (0/−2) lies only 0.08 eV inside the conduction band).", "Counting from the valence-band top, the study from r²SCAN+rVV10's energies, in HSE06's gap of 2.00 eV on r²SCAN's structure, has no level in the gap.", "At a charge of 0, it has 3 Se at 2.29 Å, where As had 3 Se at 2.40 to 2.43 Å.", "At a charge of −2 it can rearrange, but the best such structure that was found misses being stable by 0.16 eV where it comes nearest: it has 3 Se at 2.28 Å, where As had 3 Se at 2.40 to 2.43 Å, and lies 0.3 Å off the site.", "The defect's own relaxation in HSE06 gained 0.00 eV at 0 and 0.03 eV at −2."], "on DD-RSH-CAM": ["Our DFT code then relaxed the perfect cell and two of the defect's structures in DD-RSH-CAM, on the same lattice but without dispersion forces. The perfect cell's atoms moved by up to 0.03 Å, which gained 0.12 eV, and the defect's structures were given the same moves beforehand. The valence-band top and the gap of 2.16 eV are DD-RSH-CAM's by our DFT code for the crystal's own cell, whose atoms were relaxed likewise, but on a k-mesh and with its symmetry kept. That widened the gap by 0.04 eV. DD-RSH-CAM's share of exact exchange falls from 100% at short range to 11% at long range, which is the inverse of the crystal's electronic permittivity, and is half way between at 0.4 Å.", "At each structure's end our DFT code searched for a lower electronic state, with the net spin free. The atoms were held in that search, so it can miss a state that is lower only once they have moved. For the states that count it found none more than 0.03 eV lower.", "With r²SCAN+rVV10, VASP also relaxed the states that are stable or nearly so in a larger supercell, of 120 atoms whose images lie 15.7 Å apart, and corrected them likewise. That changed their energies by 0.00 eV at 0 and +0.18 eV at −2. In that cell they and the perfect crystal were last relaxed with four k-points in place of one, which by itself changed their energies by up to 0.01 eV, except that a state with a trapped or a widely spread carrier kept one, and takes that change from a state without it. DD-RSH-CAM wasn't run in that cell, and its energies at those charges are given the same changes. Any other charge takes the change of the nearest one that was repeated.", "The defect is neutral at every Fermi level, with no level found in the gap. No positive state was found to be stable in the gap. No negative state was found to be stable in the gap (though the crossing (0/−2) lies only 0.01 eV inside the conduction band).", "Counting from the valence-band top, the study from r²SCAN+rVV10's energies, in HSE06's gap of 2.0 eV, has no level in the gap.", "At a charge of 0, it has 3 Se at 2.28 Å, where As had 3 Se at 2.39 to 2.43 Å.", "At a charge of −2 it can rearrange, but the best such structure that was found misses being stable by 0.02 eV where it comes nearest: it has 3 Se at 2.28 Å, where As had 3 Se at 2.39 to 2.43 Å, and lies 0.3 Å off the site.", "The defect's own relaxation in DD-RSH-CAM gained 0.01 eV at 0 and 0.03 eV at −2."]}, "run_times": ["HSE06 single point, with a search for lower states, in our DFT code (60 atoms): 222 s on 8 vCPUs (AMD EPYC).", "HSE06 relaxation, with a search for lower states, in our DFT code (60 atoms): 16 s on one H200.", "HSE06 band edges of the host in our DFT code (20 atoms): 18 s on 16 vCPUs (AMD EPYC).", "HSE06 relaxation of the host's own cell in our DFT code (20 atoms): 133 s on 8 vCPUs (Intel Xeon).", "HSE06 band edges of the host in our DFT code (20 atoms): 52 s on 8 vCPUs (AMD EPYC).", "HSE06 relaxation, with a search for lower states, in our DFT code, 2 runs (60 atoms): 400 to 1,016 s each on 8 vCPUs (AMD EPYC, Intel Xeon).", "DD-RSH-CAM single point, with a search for lower states, in our DFT code (60 atoms): 384 s on 8 vCPUs (AMD EPYC).", "DD-RSH-CAM relaxation, with a search for lower states, in our DFT code, 3 runs (60 atoms): 313 to 1,774 s each on 8 vCPUs (AMD EPYC, Intel Xeon).", "DD-RSH-CAM band edges of the host in our DFT code (20 atoms): 24 s on 16 vCPUs (AMD EPYC).", "DD-RSH-CAM relaxation of the host's own cell in our DFT code (20 atoms): 84 s on 8 vCPUs (AMD EPYC).", "DD-RSH-CAM band edges of the host in our DFT code (20 atoms): 127 s on 8 vCPUs (Intel Xeon).", "HSE06 single point of a reference in our DFT code, 2 runs (2 to 4 atoms): 9 to 28 s each on 8 vCPUs (AMD EPYC).", "r²SCAN+rVV10 single point, with a search for lower states, in our DFT code, 2 runs (60 atoms): 79 to 83 s each on 8 vCPUs (AMD EPYC).", "r²SCAN+rVV10 single point of a reference in our DFT code, 2 runs (2 to 4 atoms): 7 to 10 s each on 8 vCPUs (Intel Xeon)."]}